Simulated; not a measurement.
{"formula": "Fr2LiCoF6", "space_group": "C2/m", "property": "band gap", "method": {"name": "HSE06, without phonons or spin–orbit coupling, but for the values that name the coupling", "program": "dft", "known_error": "In our tests on 44 magnetic insulators of 3d metals, HSE06 missed the measured gap, mostly an edge of absorption, by 0.7 eV on average, and was usually too wide."}, "notes": ["The least direct gap is taken within one spin.", "Excitations within a partly filled d shell can absorb light far below this gap.", "That is with the moments along c, and is only an estimate, since a magnet's band edges may be other states in the two methods.", "Coordinates of k are in the reciprocal axes of the conventional cell.", "The remaining notes are on the crystal's structure and ground state.", "Nearly all the compounds of Fr from which the hull is built are copies of like elements' compounds, so a missing competing phase is likelier than usual.", "r²SCAN+U can choose the wrong magnetic order, or give one to a crystal that really has none.", "With a U, an order of the d orbitals can distort a crystal far more than it really does."], "caution": "The crystal's structure or ground state is in some doubt; see the notes after the results.", "values": {"band_gap_eV": 4.01, "gap_type": "between opposite spins", "valence_top_at": "Γ", "conduction_bottom_at": "zone-boundary point k = (0.5, 0.5, 0)", "least_direct_gap_eV": 4.05, "least_direct_gap_at": "Γ", "band_gap_with_spin_orbit_eV": 3.94, "sizes_of_the_largest_moments_within_atomic_spheres_μB": {"Co": 3.19, "F": 0.14}}, "structure": {"cell": {"a": 11.562, "b": 6.064, "c": 10.391, "beta": 108.44}, "sites": [["Fr", "4i", 0.1385, 0, 0.3867], ["Fr", "4i", 0.2694, 0, 0.854], ["Li", "4i", 0.4599, 0, 0.221], ["Co", "2a", 0, 0, 0], ["Co", "2d", 0, 0.5, 0.5], ["F", "4i", 0.1643, 0, 0.0977], ["F", "4i", 0.3986, 0, 0.6215], ["F", "8j", 0.0306, 0.2386, 0.8822], ["F", "8j", 0.098, 0.2896, 0.622]], "relaxed_in": "r²SCAN+U (U = 2.3 eV on Co)", "starting_structure": "a guess, made by putting other elements into another crystal's structure, with its cell estimated from like compounds, by learned potentials and a fit to DFT's volumes"}, "ground_state": {"method": "r²SCAN+U", "program": "dft", "energy_above_hull_meV_per_atom": 10, "band_gap_eV": 2.46, "band_gap_with_spin_orbit_eV": 2.39, "magnetic_order": "ferrimagnetic", "kind_of_order_is_decided_in_this_method": false}, "notes_on_the_results": {"notes": ["The valence top is in the spin of the positive moments, and the conduction bottom in the other.", "The gap with spin–orbit coupling is HSE06's, less the 0.07 eV that the coupling takes from the gap in r²SCAN+U on this structure.", "The remaining notes are on the crystal's structure and ground state.", "The crystal's relaxation began in space group R-3m with 20 atoms in the primitive cell, and didn't keep that symmetry.", "The magnetic order is undecided, since the lowest states are too close to rank with confidence. Its opposed Co moments are equal, as in an antiferromagnet, and it counts as ferrimagnetic only because no symmetry relates their sites."]}, "run_times": {"this_property": ["HSE06 single point with band energies (20 atoms, 18 k-points, bands at 5 k-points, spin-polarised): 82 s on 32 vCPUs (Intel Xeon)."]}}